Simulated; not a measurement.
{"formula": "LaC6N9", "space_group": "Cmcm", "property": "band gap under pressure", "method": {"name": "r²SCAN, from cells of slightly less and more volume with the shape and atoms relaxed, at 0 K", "program": "dft", "known_error": "In our tests of r²SCAN on nine mostly stiff crystals without moments, the gap's dE/d ln V was on average 1.0 eV from the measured one and its dE/dP 7 meV per GPa, though a soft crystal's error per GPa can be many times that."}, "notes": ["The remaining notes are on the crystal's structure and ground state.", "The gap in r²SCAN is typically 20 to 30% too narrow, by our tests."], "caution": "Some of these results are doubtful; see the notes after them.", "structure": {"cell": {"a": 7.965, "b": 11.714, "c": 10.372}, "sites": [["La", "4c", 0, 0.2131, 0.25], ["C", "8g", 0.1408, 0.9137, 0.25], ["C", "16h", 0.1418, 0.3556, 0.5497], ["N", "4c", 0, 0.9696, 0.25], ["N", "8f", 0, 0.3412, 0.0098], ["N", "8g", 0.2284, 0.3692, 0.25], ["N", "16h", 0.225, 0.1349, 0.0949]], "relaxed_in": "r²SCAN", "starting_structure": "a calculated one from the Materials Project"}, "values": {"gap_slope_with_pressure_meV_per_GPa": null, "gap_slope_with_log_volume_eV": null, "least_direct_gap_slope_with_log_volume_eV": -0.68, "hydrostatic_bulk_modulus_GPa": 20.8}, "ground_state": {"method": "r²SCAN", "program": "dft", "energy_above_hull_meV_per_atom": 279, "band_gap_eV": 4.11, "magnetic_order": "none"}, "notes_on_the_results": {"notes": ["With 2% less and more volume (steps of 0.02 in ln V), and the shape and atoms relaxed, the pressure changes by +0.45 and −0.38 GPa, which is a bulk modulus of 20.8 GPa. Each 1% of volume changes a by −0.11%, b by 0.51% and c by 0.60%.", "The r²SCAN gap changes by −1 meV when squeezed and by −13 meV when stretched. Those make no single slope, as the top of the valence bands moves to another k-point when squeezed. The squeezed side alone gives a dE/d ln V of 0.03 eV and the stretched side −0.65, and neither counts as a result.", "The least direct gap changes by +13 meV when squeezed and by −14 meV when stretched, so its dE/d ln V is −0.68 eV and its dE/dP is 32.9 meV per GPa.", "A slope of under 1 eV in the volume is within the method's error, so even its sign is unsure."]}, "run_times": {"this_property": ["r²SCAN relaxation in a fixed cell, 6 runs (32 atoms, 96 k-points): from 15 s (2 steps) to 30 s (6 steps) on 16 vCPUs (AMD EPYC), summing to 2.3 min.", "r²SCAN single point with band energies, 3 runs (32 atoms, 24 k-points, bands at 30 k-points): 9 to 14 s each on 16 vCPUs (AMD EPYC), summing to 34 s.", "Together these used 45 vCPU-minutes."]}}